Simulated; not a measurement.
{"formula": "NiTe4O12", "space_group": "P1", "property": "relaxed structure and formation energy", "method": {"name": "r²SCAN+U (U = 2.4 eV on Ni)", "program": "our DFT code", "known_error": "On oxides and halides with a U in our tests, it missed measured formation enthalpies by 0.03 eV per atom and volumes by 1% on average. Its competing phases and elements may have used any of our builds. Put on one zero, their energies agreed within 0.13 meV per atom in nine of ten, but about one magnetic run in fifty ended in another state."}, "notes": ["A learned potential took the relaxation's first steps, and DFT finished it. No distortion of lower symmetry was looked for, except any that an order of spins or orbitals brings, so the crystal may be unstable against one.", "The values with spin–orbit coupling rest on a further run, with no atom moved and the spins started along c. All the others leave it out. In our tests on six compounds, our DFT code and VASP differed by 0.01 eV per atom on average in the coupling's effect on the formation energy.", "The hull is built from a list of measured and predicted phases of these elements, in the same method. Most of those were relaxed by a learned potential and then loosely by DFT, which in a few left the potential's cell as it was.", "The energies of the metals with a U, and of O₂, F₂ and Cl₂, each have a shift that is fitted to measured formation enthalpies.", "A label such as Te1 counts that element's sites, in the structure's order.", "The formation energy is relative to Ni's fitted energy, trigonal Te and O₂'s fitted energy.", "Our list of phases has no other structure of this formula, so none was compared.", "The relaxed crystal is itself among the listed phases, one from the Materials Project.", "In our tests on oxides of divalent Mn or Ni, the gap in r²SCAN with a U was mostly too narrow, by up to 1.8 eV.", "r²SCAN+U can choose the wrong magnetic order, or give one to a crystal that really has none."], "caution": "Some of these results are doubtful; see the notes after them.", "structure": {"cell": {"a": 5.043, "b": 5.523, "c": 7.533, "alpha": 84.01, "beta": 89.8, "gamma": 89.4}, "sites": [["Ni", "1a", -0.0008, 0.0019, 0.0007], ["Te", "1a", 0.0099, 0.3954, 0.6948], ["Te", "1a", 0.0235, 0.4051, 0.2242], ["Te", "1a", 0.4992, 0.8822, 0.6976], ["Te", "1a", 0.5105, 0.8741, 0.2154], ["O", "1a", 0.1258, 0.3436, 0.9294], ["O", "1a", 0.1802, 0.0167, 0.2432], ["O", "1a", 0.2054, 0.6895, 0.6274], ["O", "1a", 0.3004, 0.1798, 0.6201], ["O", "1a", 0.3651, 0.5568, 0.2704], ["O", "1a", 0.3626, 0.8589, 0.942], ["O", "1a", 0.6372, 0.8965, 0.4552], ["O", "1a", 0.686, 0.1556, 0.1241], ["O", "1a", 0.7066, 0.5879, 0.767], ["O", "1a", 0.806, 0.0743, 0.7616], ["O", "1a", 0.8228, 0.7072, 0.1313], ["O", "1a", 0.8693, 0.41, 0.4631]], "relaxed_in": "r²SCAN+U (U = 2.4 eV on Ni)", "before_relaxation": {"source": "a calculated one from the Alexandria database", "space_group": "P1", "cell": {"a": 5.132, "b": 5.577, "c": 7.627, "alpha": 84.75, "beta": 89.81, "gamma": 89.49}, "sites": [["Ni", "1a", 0, 0, 0], ["Te", "1a", 0.009, 0.3929, 0.6948], ["Te", "1a", 0.0221, 0.4035, 0.2206], ["Te", "1a", 0.4992, 0.8802, 0.6976], ["Te", "1a", 0.5114, 0.8761, 0.2138], ["O", "1a", 0.1199, 0.3446, 0.9325], ["O", "1a", 0.1836, 0.0282, 0.2401], ["O", "1a", 0.2016, 0.6895, 0.6275], ["O", "1a", 0.304, 0.1797, 0.6215], ["O", "1a", 0.3626, 0.5601, 0.2664], ["O", "1a", 0.3626, 0.8613, 0.9431], ["O", "1a", 0.6379, 0.8949, 0.4549], ["O", "1a", 0.6936, 0.1585, 0.1274], ["O", "1a", 0.7031, 0.5843, 0.7681], ["O", "1a", 0.8084, 0.0702, 0.763], ["O", "1a", 0.8229, 0.7089, 0.1295], ["O", "1a", 0.8719, 0.4017, 0.4619]]}}, "values": {"formation_energy_eV_per_atom": -1.023, "energy_above_hull_meV_per_atom": 108, "band_gap_eV": 0.69, "density_g_per_cm3": 6.06, "volume_Å3_per_atom": 12.28, "magnetic_order": "ferromagnetic", "kind_of_order_is_decided_in_this_method": false, "net_moment_μB_per_formula_unit": 2.0, "formation_energy_with_spin_orbit_eV_per_atom": -1.006, "band_gap_with_spin_orbit_eV": 0.69, "dimensions_of_bonding": 3, "is_polar": true, "nearest_neighbours_Å": {"Te–O": 1.86, "Ni–O": 2.02}, "neighbours": {"Ni": "6 O (2 at 2.02 and 4 at 2.05 Å) [NiO₆ octahedron, angles 78 to 107°]", "Te1 and Te3": "6 O at 1.86 to 2.07 Å [TeO₆ octahedron, uneven bonds, angles 83 to 97°]", "Te2": "6 O (3 at 1.96 to 2.01 and 3 at 2.27 to 2.38 Å)", "Te4": "6 O (5 at 1.86 to 1.95 and 1 at 2.20 Å)", "O1, O2, O6 and O8": "2 Te (1 at 1.86 to 1.96 and 1 at 2.20 to 2.38 Å) and 1 Ni at 2.02 to 2.05 Å", "O3, O4, O5, O7, O9 and O12": "2 Te at 1.88 to 1.99 Å (134 to 143° apart)", "O10 and O11": "2 Te at 1.95 to 2.07 Å and 1 Ni at 2.02 to 2.05 Å"}, "lowest_mixture_of_other_formulas": [{"formula": "Te2O5", "space_group": "P2_1", "share_of_atoms": 0.412, "formation_energy_eV_per_atom": -1.107, "structure_is_from": "the Materials Project"}, {"formula": "NiTeO4", "space_group": "P2_1/c", "share_of_atoms": 0.353, "formation_energy_eV_per_atom": -1.219, "structure_is_from": "the Materials Project"}, {"formula": "TeO3", "space_group": "R-3c", "share_of_atoms": 0.235, "formation_energy_eV_per_atom": -1.043, "structure_is_from": "the Materials Project"}], "energy_above_that_mixture_meV_per_atom": 108}, "notes_on_the_results": {"notes": ["The lowest orders that were compared lie within 1 meV per magnetic atom of each other, so in this method the crystal would order only below about 10 K, if at all, unless other pairs of spins couple more strongly.", "Through its 6 O, Ni shares a face with 1 Te, edges with 3 Te, and corners with 3 Te. Through its 6 O, each Te shares a face with 0 to 1 Ni, edges with 0 to 2 Ni, and corners with 0 to 2 Ni and 6 Te (Te–O–Te 133 to 144°).", "The magnetic order is undecided, since the lowest states are too close to rank with confidence.", "Occupations of the d shells' natural orbitals, out of 1 for each spin, with U = 2.4 eV on Ni: Ni, majority 1.00 × 2, 0.99 × 3 and minority 0.99 × 3, 0.16, 0.15.", "Whether the band gap is direct is left open, since the calculated cell is nearly 2 copies of a smaller one, whose bands it folds together."]}, "run_times": {"relaxation_and_ground_state": ["The learned potential PET-OMat, first guess at the structure, which DFT may not use (17 atoms): 9 s on 4 vCPUs (Intel Xeon).", "Our DFT code, r²SCAN+U single point, 17 runs: from 10 s (17 atoms, 90 k-points, light settings) to 65 s (34 atoms, 96 k-points, spin-polarised) on 16 vCPUs (AMD EPYC), summing to 8.1 min.", "Our DFT code, r²SCAN+U search for the lowest filling of the orbitals (17 atoms, 12 k-points, spin-polarised, light settings): 18 s on 4 vCPUs (AMD EPYC).", "Our DFT code, r²SCAN+U relaxation (17 atoms, 90 k-points, spin-polarised, 8 steps): 43 s on 16 vCPUs (AMD EPYC).", "Our DFT code, r²SCAN+U single point with band energies, 4 runs (17 atoms, spin-polarised): from 20 s (60 k-points, bands at 14 k-points) to 1.7 min (192 k-points, bands at 304 k-points) on 16 vCPUs (AMD EPYC), summing to 3.8 min.", "Our DFT code, r²SCAN+U+SOC single point with band energies (17 atoms, 60 k-points, bands at 14 k-points): 3.2 min on 16 vCPUs (AMD EPYC).", "Together these used 4.2 vCPU-hours."]}}